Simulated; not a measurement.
{"formula": "Zr2FeIr9", "space_group": "P4/mmm", "property": "electric field gradients and quadrupole couplings", "method": {"name": "r²SCAN", "program": "dft", "known_error": "These runs use the DFT code's usual PAW data, as the ground state did."}, "notes": ["The gradients are for atoms at rest. Vzz is the tensor's principal value of largest size. A coupling is the size of eQVzz/h, for the isotope's tabulated quadrupole moment Q (Stone, IAEA, INDC(NDS)-0833, 2021). A site's number counts its element's sites in the structure's order.", "Spin–orbit coupling is left out, which can move the gradients at and beside Ir. In our tests it moved some heavy elements' by next to nothing, and Bi's in Bi₂Se₃ by over half.", "The gradients are those of the magnetic state, whose order, uneven filling of the orbitals or slight distortion can give a site a gradient or an asymmetry that the structure's symmetry forbids. Where it makes a site's atoms differ, the largest is given. An NQR line leaves out the hyperfine field of that order, which would split it.", "The remaining notes are on the crystal's structure and ground state.", "r²SCAN puts the magnetic metals Cr, Fe and Co too low in energy beside many of their compounds, so one that has been made can seem unstable, most of all where that element is among its competing phases.", "r²SCAN can give a metal moments that are too large, or that the real one lacks, and can choose the wrong order."], "caution": "Some of these results are doubtful; see the notes after them.", "structure": {"cell": {"a": 3.916, "c": 11.692}, "sites": [["Zr", "2g", 0, 0, 0.3299], ["Fe", "1a", 0, 0, 0], ["Ir", "1c", 0.5, 0.5, 0], ["Ir", "2e", 0, 0.5, 0.5], ["Ir", "2h", 0.5, 0.5, 0.3302], ["Ir", "4i", 0, 0.5, 0.1572]], "relaxed_in": "r²SCAN", "starting_structure": "a calculated one from the Alexandria database"}, "values": {"sites": {"Zr": {"Vzz_1e21_V_per_m2": -0.54, "asymmetry": 0.0, "isotope": "91Zr", "quadrupole_coupling_size_MHz": 2.31, "highest_NQR_line_MHz": 0.694}, "Fe": {"Vzz_1e21_V_per_m2": -0.56, "asymmetry": 0.0}, "Ir1": {"Vzz_1e21_V_per_m2": -1.32, "asymmetry": 0.0, "Vzz_axis": "along c", "isotope": "191Ir", "quadrupole_coupling_size_MHz": 26.0, "highest_NQR_line_MHz": 13.0}, "Ir2": {"Vzz_1e21_V_per_m2": -4.21, "asymmetry": 0.56, "Vzz_axis": "at right angles to c", "isotope": "191Ir", "quadrupole_coupling_size_MHz": 83.1, "highest_NQR_line_MHz": 43.7}, "Ir3": {"Vzz_1e21_V_per_m2": -7.83, "asymmetry": 0.0, "Vzz_axis": "along c", "isotope": "191Ir", "quadrupole_coupling_size_MHz": 155, "highest_NQR_line_MHz": 77.3}, "Ir4": {"Vzz_1e21_V_per_m2": -5.26, "asymmetry": 0.03, "Vzz_axis": "at right angles to c", "isotope": "191Ir", "quadrupole_coupling_size_MHz": 104, "highest_NQR_line_MHz": 51.9}}}, "ground_state": {"method": "r²SCAN", "program": "dft", "energy_above_hull_meV_per_atom": 24, "magnetic_order": "ferromagnetic"}, "notes_on_the_results": {"notes": ["At Ir2, a coarser mesh of k-points changes the gradient by 5%.", "By Löwdin's projections in the DFT code, Ir2's d orbitals hold 7.93 electrons, and dxy + dx²−y² − (dxz + dyz)/2 − dz² is +0.09, with z along the axis of Vzz; Ir3's d orbitals hold 7.94 electrons, and dxy + dx²−y² − (dxz + dyz)/2 − dz² is +0.09, with z along the axis of Vzz; Ir4's d orbitals hold 7.95 electrons, and dxy + dx²−y² − (dxz + dyz)/2 − dz² is +0.09, with z along the axis of Vzz. These counts move charge from anions to cations, so they compare only between sites with like neighbours, and to about 0.03 electron. A positive imbalance makes Vzz more positive, but uneven p orbitals, which aren't counted, often outweigh it.", "The gradient at Ir1, Ir2, Ir3 and Ir4 is less sure than the known error says.", "At Zr and Fe, a coarser mesh of k-points may change the gradient by up to a quarter, or by 0.04 × 10²¹ V/m² where it is small."]}, "run_times": {"this_property": ["r²SCAN single point with electric field gradients (12 atoms, 1,024 k-points, spin-polarised): 3.3 min on 4 vCPUs (Intel Xeon).", "r²SCAN single point with electric field gradients on a coarser k-mesh as a check (12 atoms, 486 k-points, spin-polarised): 2.3 min on 4 vCPUs (Intel Xeon).", "r²SCAN single point (12 atoms, 648 k-points, spin-polarised): 31 s on 16 vCPUs (AMD EPYC).", "Together these used 31 vCPU-minutes."]}}